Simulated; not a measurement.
{"formula": "Ca3IrO6", "space_group": "R-3", "property": "vacancy", "of": {"defect": "O vacancy", "site": ["O", "18f", 0.027, 0.1861, 0.4034], "charge": 0}, "method": {"name": "r²SCAN supercell, relaxed in a fixed cell", "program": "dft", "known_error": "In 25 pure metals the vacancy's energy was 0.3 eV from the measured one on average and up to 1.1 eV off, and O's in twelve oxides 0.8 eV and up to 1.9; no alloy or metallic compound was checked, and of magnetic compounds only two oxides, whose O vacancies were 0.3 and 0.9 eV too high."}, "notes": ["It is in a ferrimagnetic supercell of 80 atoms that repeats every 10.9 Å.", "In the compound the chemical potential of O is at most its element's, and wherever it is lower, the vacancy costs less by as much.", "This functional tends to spread electrons that may really be localised, with a distortion and a deep level, and no starting structure was made to localise a single one.", "Only the neutral defect was calculated, though in a crystal with a gap a charged one may cost less.", "An element's sites are numbered in the order in which the structure lists them.", "The values leave out spin–orbit coupling.", "The remaining notes are on the crystal's structure and ground state.", "With spin–orbit coupling a gap in r²SCAN is usually too narrow, so it needn't be nearer the real one than the gap without.", "The magnetic orders were compared without spin–orbit coupling, which is strong on Ir, and can change which is lowest.", "r²SCAN can choose the wrong magnetic order, or give one to a crystal that really has none."], "caution": "The crystal's structure or ground state is in some doubt; see the notes after the results.", "structure": {"cell": {"a": 9.363, "c": 10.912}, "sites": [["Ca", "18f", 0.042, 0.2697, 0.204], ["Ir", "3a", 0, 0, 0], ["Ir", "3b", 0, 0, 0.5], ["O", "18f", 0.027, 0.1786, 0.8956], ["O", "18f", 0.027, 0.1861, 0.4034]], "relaxed_in": "r²SCAN", "starting_structure": "a calculated one from the Open Quantum Materials Database"}, "values": {"formation_energy_with_its_atom_put_in_its_element_eV": 3.4, "the_same_with_no_atom_moved_eV": 4.14, "element_as": "O₂ molecules", "change_of_net_moment_muB": 0.1}, "ground_state": {"method": "r²SCAN", "program": "dft", "energy_above_hull_meV_per_atom": 0, "magnetic_order": "ferrimagnetic"}, "notes_on_the_results": {"notes": ["Of the sites that DFT relaxed, the cheapest is O2.", "Relaxing moves the nearest atoms: 1 Ir by 0.21 Å outwards; 1 Ca by 0.38 Å outwards. The only distance that shortens by 0.4 Å or more, to under 3.6 Å, is Ca–O, from 3.46 to 3.03 Å.", "The crystal's gap in r²SCAN is 1.04 eV, and the vacancy leaves 1.0 electrons in it, about 0.6 eV above the valence band, and 1.0 electrons in the conduction band or near it. Further filled levels lie up to about 0.2 eV above the valence band. In so small a cell, the vacancy's energy can lie 0.5 eV from a lone one's.", "A learned potential (PET-OMat) gave DFT its first guesses, and found no other low minimum by pushing the atoms around this vacancy. Also relaxed: O2 from the undistorted crystal, 0.09 eV higher (its largest move is Ca's 0.30 Å and its highest filled level lies about 1.1 eV above the valence band); O1, 0.50 eV higher (its largest move is Ca's 0.23 Å and its highest filled level lies about 1.0 eV above the valence band).", "The remaining notes are on the crystal's structure and ground state.", "Its opposed Ir moments are equal, as in an antiferromagnet, and it counts as ferrimagnetic only because no symmetry relates their sites.", "Without a U, the gap in r²SCAN of a compound with moments on an open d shell can be several times too narrow."]}, "run_times": {"this_property": ["The learned potential PET-OMat, relaxations of a supercell with a vacancy (79 atoms, 2 defect positions): 47 s on 16 vCPUs (Intel Xeon).", "r²SCAN relaxation in a fixed cell, 4 runs (4 k-points, spin-polarised): from 49 s (80 atoms, 5 steps) to 89 s (79 atoms, 11 steps) on 16 vCPUs (AMD EPYC), summing to 4.4 min.", "r²SCAN single point, 8 runs (spin-polarised): from 13 s (20 atoms, 108 k-points) to 5.0 min (79 atoms, 3×3×3 k-mesh) on 16 vCPUs (AMD EPYC), summing to 13 min.", "r²SCAN single point (20 atoms, 16 k-points, spin-polarised): 10 s on 4 vCPUs (AMD EPYC).", "Together these used 5.0 vCPU-hours.", "Its runs, timed or not, include those on the perfect crystal, but not any shared ones behind its element's energy."]}}